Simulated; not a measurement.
{"material": "β-Ga₂O₃/β-Al₀.₅In₀.₅GaO₃ on β-Ga₂O₃(010)", "family": "junctions of β-Ga₂O₃'s alloys", "design": {"substrate": "beta-Ga2O3", "face": "010", "first": "beta-Ga2O3", "second": "beta-Al0.5In0.5GaO3"}, "junction": "β-Ga₂O₃/β-Al₀.₅In₀.₅GaO₃ on β-Ga₂O₃(010)", "structure": "β-gallia", "substrate": "β-Ga₂O₃", "face": "(010)", "method": {"program": "dft", "version": "0.2.0 for most permittivities and relaxations of superlattices", "settings": "PAW at 520 eV. Each layer is relaxed in r²SCAN as a strained bulk crystal. Its band edges are those of a dielectric-dependent hybrid, which is PBE0 with its share of exact exchange set once to the inverse of the layer's electronic permittivity in r²SCAN. r²SCAN adds the shifts from a finer k-mesh and from spin–orbit coupling. The potentials at the atoms of an r²SCAN superlattice line up the two layers, whose middles are held while the interfaces relax, and the barriers are the mean of its two interfaces'."}, "check_against_measurements": {"summary": "The barrier for electrons was compared with 10 measured junctions of β-(Al,Ga)₂O₃ on β-Ga₂O₃ (Bhuiyan et al., 2020, 2021 and 2023; Wakabayashi et al., 2018), each a valence offset from photoemission plus measured gaps, with up to 52% Al, which was rounded to eighths. Its mean error was 0.07 eV in a value and 0.12 eV in a change between two junctions, but nine of the ten come from one laboratory and are uncertain by 0.15 to 0.2 eV, and four are on (100), which isn't offered here since its calculated value depends by up to 0.2 eV on where the alloy's cell is cut. The barrier for holes, on which the type of alignment rests, failed its check, and the face's effect, alloys with In or more Al, other substrates and the gaps are unchecked.", "properties": {"barrier for electrons": {"bar": "met", "least_change_taken_as_resolved": "0.2 eV"}}, "failed": {"barrier for holes": "an error in a change of 0.133 eV, against a bar of 0.06 and 0.125 for predicting no change"}}, "warnings": "An alloy is one small ordered cell, the interfaces are undoped, and the atoms don't vibrate. Whether a layer could be grown, or would relax its strain, separate or take another structure, is untested.", "definitions": "The barrier for electrons is the second layer's conduction edge less the first's, and that for holes is the first's valence edge less the second's. Of the four methods, the last is the result, and the only one that the check against measurements speaks of. The substrate only sets the lattice in the plane. Strain is positive under tension, against a lattice that in an alloy is interpolated linearly between calculated ones.", "barriers_from_the_first_layer_into_the_second_eV": {"r²SCAN": {"electrons": -0.084, "holes": -0.298}, "HSE06": {"electrons": -0.144, "holes": -0.312}, "dielectric-dependent hybrid": {"electrons": -0.108, "holes": -0.242}, "that hybrid with spin–orbit coupling": {"electrons": -0.108, "holes": -0.241}}, "calculated_alignment": "straddling (type I)", "layers": [{"material": "β-Ga₂O₃", "is_an_ordered_model_of_an_alloy": false, "strains_along_the_cell_vectors_in_the_plane_percent": [0.0, 0.0], "principal_strains_in_the_plane_percent": [0.0, 0.0], "strain_along_the_growth_percent": -0.0, "mean_bonds_A": {"Ga–O": 1.998, "Ga–O in tetrahedra": 1.844}, "electronic_permittivity_r2scan": 3.77, "share_of_exact_exchange": 0.265, "orbitals_of_the_edges_r2scan": {"valence": {"O 2p": 0.986, "Ga 4p": 0.005, "Ga 3d": 0.007}, "conduction": {"O 2s": 0.318, "O 2p": 0.009, "Ga 4s": 0.66, "Ga 4p": 0.012}}, "gap_eV": {"r²SCAN": 3.023, "HSE06": 4.17, "dielectric-dependent hybrid": 5.04, "that hybrid with spin–orbit coupling": 5.041}, "structure_before_relaxing_A": {"symbols": ["O", "O", "O", "O", "O", "O", "O", "O", "O", "O", "O", "O", "Ga", "Ga", "Ga", "Ga", "Ga", "Ga", "Ga", "Ga"], "cell": [[5.809, 0.0, 0.0], [-2.925066, 11.899769, 0.0], [0.0, 0.0, 3.039]], "positions": [[0.156354, 1.963462, 0.0], [2.764431, 2.05866, 0.0], [0.04208, 5.902285, 0.0], [2.841854, 5.997484, 0.0], [0.119503, 9.841109, 0.0], [2.72758, 9.936307, 0.0], [4.304387, 0.047599, 1.5195], [1.582036, 3.891225, 1.5195], [4.190113, 3.986423, 1.5195], [-1.306179, 7.913346, 1.5195], [1.301898, 8.008545, 1.5195], [-1.420453, 11.85217, 1.5195], [2.990452, 4.045922, 0.0], [-0.106518, 7.853848, 0.0], [1.356015, 1.903963, 1.5195], [1.527919, 9.995806, 1.5195], [4.354899, 1.070979, 0.0], [-1.470965, 10.82879, 0.0], [-0.008432, 4.878905, 1.5195], [2.892366, 7.020864, 1.5195]]}, "structure_after_relaxing_A": {"symbols": ["O", "O", "O", "O", "O", "O", "O", "O", "O", "O", "O", "O", "Ga", "Ga", "Ga", "Ga", "Ga", "Ga", "Ga", "Ga"], "cell": [[5.809, 0.0, 0.0], [-2.925066, 11.899769, 0.0], [0.0, 0.0, 3.038931]], "positions": [[0.15384, 1.95406, 0.0], [2.766487, 2.062662, 0.0], [0.036774, 5.905395, 0.0], [2.84716, 5.994374, 0.0], [0.117447, 9.837107, 0.0], [2.730094, 9.945709, 0.0], [4.309693, 0.04449, 1.519465], [1.57998, 3.887223, 1.519465], [4.192627, 3.995825, 1.519465], [-1.308693, 7.903944, 1.519465], [1.303954, 8.012546, 1.519465], [-1.425759, 11.855279, 1.519465], [2.983887, 4.061075, 0.0], [-0.099953, 7.838694, 0.0], [1.36258, 1.88881, 1.519465], [1.521354, 10.01096, 1.519465], [4.352297, 1.077577, 0.0], [-1.468363, 10.822192, 0.0], [-0.00583, 4.872308, 1.519465], [2.889764, 7.027461, 1.519465]]}}, {"material": "β-Al₀.₅In₀.₅GaO₃", "is_an_ordered_model_of_an_alloy": true, "strains_along_the_cell_vectors_in_the_plane_percent": [-0.99, -2.02], "principal_strains_in_the_plane_percent": [-2.65, -0.72], "strain_along_the_growth_percent": 1.16, "mean_bonds_A": {"In–O": 2.128, "Al–O": 1.963, "Ga–O in tetrahedra": 1.84}, "electronic_permittivity_r2scan": 3.62, "share_of_exact_exchange": 0.276, "orbitals_of_the_edges_r2scan": {"valence": {"O 2p": 0.985, "Ga 3d": 0.01}, "conduction": {"O 2s": 0.281, "O 2p": 0.092, "In 5s": 0.213, "In 5p": 0.013, "Al 3s": 0.073, "Ga 4s": 0.316, "Ga 4p": 0.01}}, "gap_eV": {"r²SCAN": 2.641, "HSE06": 3.714, "dielectric-dependent hybrid": 4.69, "that hybrid with spin–orbit coupling": 4.691}, "structure_before_relaxing_A": {"symbols": ["O", "O", "O", "O", "O", "O", "O", "O", "O", "O", "O", "O", "In", "In", "Al", "Al", "Ga", "Ga", "Ga", "Ga"], "cell": [[5.809, 0.0, 0.0], [-2.925066, 11.899769, 0.0], [0.0, 0.0, 3.131851]], "positions": [[0.156354, 1.963462, 0.0], [2.764431, 2.05866, 0.0], [0.04208, 5.902285, 0.0], [2.841854, 5.997484, 0.0], [0.119503, 9.841109, 0.0], [2.72758, 9.936307, 0.0], [4.304387, 0.047599, 1.565926], [1.582036, 3.891225, 1.565926], [4.190113, 3.986423, 1.565926], [-1.306179, 7.913346, 1.565926], [1.301898, 8.008545, 1.565926], [-1.420453, 11.85217, 1.565926], [2.990452, 4.045922, 0.0], [-0.106518, 7.853848, 0.0], [1.356015, 1.903963, 1.565926], [1.527919, 9.995806, 1.565926], [4.354899, 1.070979, 0.0], [-1.470965, 10.82879, 0.0], [-0.008432, 4.878905, 1.565926], [2.892366, 7.020864, 1.565926]]}, "structure_after_relaxing_A": {"symbols": ["O", "O", "O", "O", "O", "O", "O", "O", "O", "O", "O", "O", "In", "In", "Al", "Al", "Ga", "Ga", "Ga", "Ga"], "cell": [[5.809, 0.0, 0.0], [-2.925066, 11.899769, 0.0], [0.0, 0.0, 3.135835]], "positions": [[0.190585, 1.823605, 0.0], [2.680949, 1.862334, 0.0], [0.062675, 5.76862, 0.0], [2.821259, 6.131149, 0.0], [0.202985, 10.037435, 0.0], [2.693349, 10.076164, 0.0], [4.340293, 0.046621, 1.567917], [1.477548, 3.692052, 1.567917], [4.28986, 3.853941, 1.567917], [-1.405926, 8.045828, 1.567917], [1.406386, 8.207717, 1.567917], [-1.456359, 11.853148, 1.567917], [2.943227, 3.998786, 0.0], [-0.059293, 7.900984, 0.0], [1.302342, 1.763107, 1.567917], [1.581592, 10.136662, 1.567917], [4.345082, 1.014422, 0.0], [-1.461148, 10.885347, 0.0], [0.007093, 4.787312, 1.567917], [2.876841, 7.112457, 1.567917]]}}], "superlattice": {"thicknesses_A": {"β-Al₀.₅In₀.₅GaO₃": 11.0, "β-Ga₂O₃": 10.6}, "atoms_held": [2, 5, 9, 12, 16, 19, 22, 25, 29, 32, 36, 39, 44, 47, 50, 53, 58, 61, 64, 67, 71, 74, 78, 81, 85, 88, 93, 96, 100, 103, 107, 110, 113, 116, 121, 124, 127, 130, 135, 138], "structure_before_relaxing_A": {"symbols": ["O", "O", "O", "O", "O", "O", "O", "O", "O", "O", "O", "O", "O", "O", "O", "O", "O", "O", "O", "O", "O", "O", "O", "O", "O", "O", "O", "O", "O", "O", "O", "O", "O", "O", "O", "O", "O", "O", "O", "O", "O", "O", "In", "In", "In", "In", "In", "In", "In", "Al", "Al", "Al", "Al", "Al", "Al", "Al", "Ga", "Ga", "Ga", "Ga", "Ga", "Ga", "Ga", "Ga", "Ga", "Ga", "Ga", "Ga", "Ga", "Ga", "O", "O", "O", "O", "O", "O", "O", "O", "O", "O", "O", "O", "O", "O", "O", "O", "O", "O", "O", "O", "O", "O", "O", "O", "O", "O", "O", "O", "O", "O", "O", "O", "O", "O", "O", "O", "O", "O", "O", "O", "O", "O", "Ga", "Ga", "Ga", "Ga", "Ga", "Ga", "Ga", "Ga", "Ga", "Ga", "Ga", "Ga", "Ga", "Ga", "Ga", "Ga", "Ga", "Ga", "Ga", "Ga", "Ga", "Ga", "Ga", "Ga", "Ga", "Ga", "Ga", "Ga"], "cell": [[5.809, 0.0, 0.0], [-2.925066, 11.899769, 0.0], [0.0, 0.0, 21.611681]], "positions": [[0.190585, 1.823605, 0.0], [0.190585, 1.823605, 3.135835], [0.190585, 1.823605, 6.27167], [0.190585, 1.823605, 9.407505], [2.680949, 1.862334, 3.135835], [2.680949, 1.862334, 6.27167], [2.680949, 1.862334, 9.407505], [0.062675, 5.76862, 0.0], [0.062675, 5.76862, 3.135835], [0.062675, 5.76862, 6.27167], [0.062675, 5.76862, 9.407505], [2.821259, 6.131149, 3.135835], [2.821259, 6.131149, 6.27167], [2.821259, 6.131149, 9.407505], [0.202985, 10.037435, 0.0], [0.202985, 10.037435, 3.135835], [0.202985, 10.037435, 6.27167], [0.202985, 10.037435, 9.407505], [2.693349, 10.076164, 3.135835], [2.693349, 10.076164, 6.27167], [2.693349, 10.076164, 9.407505], [4.340293, 0.046621, 1.567917], [4.340293, 0.046621, 4.703752], [4.340293, 0.046621, 7.839587], [1.477548, 3.692052, 1.567917], [1.477548, 3.692052, 4.703752], [1.477548, 3.692052, 7.839587], [1.477548, 3.692052, 10.975422], [4.28986, 3.853941, 1.567917], [4.28986, 3.853941, 4.703752], [4.28986, 3.853941, 7.839587], [-1.405926, 8.045828, 1.567917], [-1.405926, 8.045828, 4.703752], [-1.405926, 8.045828, 7.839587], [-1.405926, 8.045828, 10.975422], [1.406386, 8.207717, 1.567917], [1.406386, 8.207717, 4.703752], [1.406386, 8.207717, 7.839587], [-1.456359, 11.853148, 1.567917], [-1.456359, 11.853148, 4.703752], [-1.456359, 11.853148, 7.839587], [-1.456359, 11.853148, 10.975422], [2.943227, 3.998786, 0.0], [2.943227, 3.998786, 3.135835], [2.943227, 3.998786, 6.27167], [2.943227, 3.998786, 9.407505], [-0.059293, 7.900984, 3.135835], [-0.059293, 7.900984, 6.27167], [-0.059293, 7.900984, 9.407505], [1.302342, 1.763107, 1.567917], [1.302342, 1.763107, 4.703752], [1.302342, 1.763107, 7.839587], [1.581592, 10.136662, 1.567917], [1.581592, 10.136662, 4.703752], [1.581592, 10.136662, 7.839587], [1.581592, 10.136662, 10.975422], [4.345082, 1.014422, 0.0], [4.345082, 1.014422, 3.135835], [4.345082, 1.014422, 6.27167], [4.345082, 1.014422, 9.407505], [-1.461148, 10.885347, 3.135835], [-1.461148, 10.885347, 6.27167], [-1.461148, 10.885347, 9.407505], [0.007093, 4.787312, 1.567917], [0.007093, 4.787312, 4.703752], [0.007093, 4.787312, 7.839587], [2.876841, 7.112457, 1.567917], [2.876841, 7.112457, 4.703752], [2.876841, 7.112457, 7.839587], [2.876841, 7.112457, 10.975422], [0.15384, 1.95406, 12.494888], [0.15384, 1.95406, 15.533819], [0.15384, 1.95406, 18.57275], [2.766487, 2.062662, 12.494888], [2.766487, 2.062662, 15.533819], [2.766487, 2.062662, 18.57275], [2.766487, 2.062662, 0.0], [0.036774, 5.905395, 12.494888], [0.036774, 5.905395, 15.533819], [0.036774, 5.905395, 18.57275], [2.84716, 5.994374, 12.494888], [2.84716, 5.994374, 15.533819], [2.84716, 5.994374, 18.57275], [2.84716, 5.994374, 0.0], [0.117447, 9.837107, 12.494888], [0.117447, 9.837107, 15.533819], [0.117447, 9.837107, 18.57275], [2.730094, 9.945709, 12.494888], [2.730094, 9.945709, 15.533819], [2.730094, 9.945709, 18.57275], [2.730094, 9.945709, 0.0], [4.309693, 0.04449, 10.975422], [4.309693, 0.04449, 14.014353], [4.309693, 0.04449, 17.053284], [4.309693, 0.04449, 20.092215], [1.57998, 3.887223, 14.014353], [1.57998, 3.887223, 17.053284], [1.57998, 3.887223, 20.092215], [4.192627, 3.995825, 10.975422], [4.192627, 3.995825, 14.014353], [4.192627, 3.995825, 17.053284], [4.192627, 3.995825, 20.092215], [-1.308693, 7.903944, 14.014353], [-1.308693, 7.903944, 17.053284], [-1.308693, 7.903944, 20.092215], [1.303954, 8.012546, 10.975422], [1.303954, 8.012546, 14.014353], [1.303954, 8.012546, 17.053284], [1.303954, 8.012546, 20.092215], [-1.425759, 11.855279, 14.014353], [-1.425759, 11.855279, 17.053284], [-1.425759, 11.855279, 20.092215], [2.983887, 4.061075, 12.494888], [2.983887, 4.061075, 15.533819], [2.983887, 4.061075, 18.57275], [-0.099953, 7.838694, 12.494888], [-0.099953, 7.838694, 15.533819], [-0.099953, 7.838694, 18.57275], [-0.099953, 7.838694, 0.0], [1.36258, 1.88881, 10.975422], [1.36258, 1.88881, 14.014353], [1.36258, 1.88881, 17.053284], [1.36258, 1.88881, 20.092215], [1.521354, 10.01096, 14.014353], [1.521354, 10.01096, 17.053284], [1.521354, 10.01096, 20.092215], [4.352297, 1.077577, 12.494888], [4.352297, 1.077577, 15.533819], [4.352297, 1.077577, 18.57275], [-1.468363, 10.822192, 12.494888], [-1.468363, 10.822192, 15.533819], [-1.468363, 10.822192, 18.57275], [-1.468363, 10.822192, 0.0], [-0.00583, 4.872308, 10.975422], [-0.00583, 4.872308, 14.014353], [-0.00583, 4.872308, 17.053284], [-0.00583, 4.872308, 20.092215], [2.889764, 7.027461, 14.014353], [2.889764, 7.027461, 17.053284], [2.889764, 7.027461, 20.092215]]}, "structure_after_relaxing_A": {"symbols": ["O", "O", "O", "O", "O", "O", "O", "O", "O", "O", "O", "O", "O", "O", "O", "O", "O", "O", "O", "O", "O", "O", "O", "O", "O", "O", "O", "O", "O", "O", "O", "O", "O", "O", "O", "O", "O", "O", "O", "O", "O", "O", "In", "In", "In", "In", "In", "In", "In", "Al", "Al", "Al", "Al", "Al", "Al", "Al", "Ga", "Ga", "Ga", "Ga", "Ga", "Ga", "Ga", "Ga", "Ga", "Ga", "Ga", "Ga", "Ga", "Ga", "O", "O", "O", "O", "O", "O", "O", "O", "O", "O", "O", "O", "O", "O", "O", "O", "O", "O", "O", "O", "O", "O", "O", "O", "O", "O", "O", "O", "O", "O", "O", "O", "O", "O", "O", "O", "O", "O", "O", "O", "O", "O", "Ga", "Ga", "Ga", "Ga", "Ga", "Ga", "Ga", "Ga", "Ga", "Ga", "Ga", "Ga", "Ga", "Ga", "Ga", "Ga", "Ga", "Ga", "Ga", "Ga", "Ga", "Ga", "Ga", "Ga", "Ga", "Ga", "Ga", "Ga"], "cell": [[5.809, 0.0, 0.0], [-2.925066, 11.899769, 0.0], [0.0, 0.0, 21.611681]], "positions": [[0.158607, 1.876573, 0.106435], [0.187127, 1.824211, 3.154614], [0.190585, 1.823605, 6.27167], [0.152971, 1.872348, 9.333731], [2.682527, 1.882888, 3.138362], [2.680949, 1.862334, 6.27167], [2.69897, 1.9, 9.353858], [0.052165, 5.911758, 0.034358], [0.092579, 5.779331, 3.157895], [0.062675, 5.76862, 6.27167], [0.042519, 5.742938, 9.399451], [2.866332, 6.174138, 3.117278], [2.821259, 6.131149, 6.27167], [2.837534, 6.166049, 9.402712], [0.14266, 9.894262, 0.072063], [0.195031, 10.020295, 3.13989], [0.202985, 10.037435, 6.27167], [0.190673, 10.001773, 9.413224], [2.695972, 10.035984, 3.144354], [2.693349, 10.076164, 6.27167], [2.684484, 10.036395, 9.389292], [4.317525, 0.00559, 1.600351], [4.340293, 0.046621, 4.703752], [4.331052, 0.023392, 7.828628], [1.489661, 3.73671, 1.571436], [1.477548, 3.692052, 4.703752], [1.495662, 3.705365, 7.847169], [1.536173, 3.821975, 11.052431], [4.322179, 3.898271, 1.56784], [4.28986, 3.853941, 4.703752], [4.279868, 3.861862, 7.851818], [-1.317645, 7.994688, 1.428535], [-1.405926, 8.045828, 4.703752], [-1.400201, 8.05955, 7.855991], [-1.353838, 7.96362, 11.111651], [1.355622, 8.161222, 1.504128], [1.406386, 8.207717, 4.703752], [1.388772, 8.198018, 7.848821], [-1.454062, 11.865182, 1.592365], [-1.456359, 11.853148, 4.703752], [-1.458047, 11.858005, 7.839249], [-1.436402, 11.835284, 10.942171], [2.990431, 4.033613, -0.018129], [2.953705, 4.039474, 3.12483], [2.943227, 3.998786, 6.27167], [2.971881, 4.045978, 9.454235], [-0.077403, 7.88483, 3.103969], [-0.059293, 7.900984, 6.27167], [-0.084039, 7.856224, 9.455277], [1.321617, 1.797754, 1.620653], [1.302342, 1.763107, 4.703752], [1.32039, 1.782985, 7.813535], [1.536391, 10.080869, 1.612394], [1.581592, 10.136662, 4.703752], [1.569951, 10.109389, 7.821773], [1.531306, 10.076269, 10.919109], [4.343525, 1.015364, 0.071445], [4.339926, 1.021948, 3.143072], [4.345082, 1.014422, 6.27167], [4.336268, 1.004137, 9.378191], [-1.470633, 10.877818, 3.145237], [-1.461148, 10.885347, 6.27167], [-1.473766, 10.857008, 9.380708], [0.031306, 4.858531, 1.556099], [0.007093, 4.787312, 4.703752], [0.010694, 4.774633, 7.832296], [2.895107, 7.157526, 1.539928], [2.876841, 7.112457, 4.703752], [2.876914, 7.127245, 7.833056], [2.876161, 7.080383, 11.012884], [0.14904, 1.906936, 12.474745], [0.15384, 1.95406, 15.533819], [0.157476, 1.908127, 18.580091], [2.755847, 2.031321, 12.50101], [2.766487, 2.062662, 15.533819], [2.756046, 2.04968, 18.580525], [2.70115, 1.902616, 0.091232], [0.054098, 5.939439, 12.489886], [0.036774, 5.905395, 15.533819], [0.063632, 5.944798, 18.554937], [2.830813, 5.97649, 12.486161], [2.84716, 5.994374, 15.533819], [2.853174, 6.007987, 18.592891], [2.832423, 6.123082, 0.035583], [0.137014, 9.878656, 12.453015], [0.117447, 9.837107, 15.533819], [0.120894, 9.850915, 18.573687], [2.68762, 10.011911, 12.419437], [2.730094, 9.945709, 15.533819], [2.724168, 9.94394, 18.593766], [2.695902, 10.017854, 0.109425], [4.320872, 0.024083, 10.943768], [4.304712, 0.049907, 14.014304], [4.309693, 0.04449, 17.053284], [4.309828, 0.055476, 20.112436], [1.57182, 3.880052, 14.019772], [1.57998, 3.887223, 17.053284], [1.528589, 3.846809, 20.015846], [4.241456, 3.934681, 11.112023], [4.198938, 4.003766, 14.03678], [4.192627, 3.995825, 17.053284], [4.2766, 3.966793, 19.954247], [-1.315431, 7.914792, 14.033238], [-1.308693, 7.903944, 17.053284], [-1.284917, 7.93558, 20.082024], [1.359617, 8.134853, 11.040509], [1.314396, 8.02713, 14.013469], [1.303954, 8.012546, 17.053284], [1.310159, 8.055126, 20.110213], [-1.435446, 11.83437, 14.003355], [-1.425759, 11.855279, 17.053284], [-1.44363, 11.817814, 20.119713], [2.969455, 4.01999, 12.548957], [2.983887, 4.061075, 15.533819], [2.973988, 4.047836, 18.536974], [-0.080806, 7.890475, 12.543871], [-0.099953, 7.838694, 15.533819], [-0.092087, 7.87337, 18.556593], [-0.069064, 7.89922, -0.024178], [1.30914, 1.826287, 10.917235], [1.353493, 1.860422, 13.998819], [1.36258, 1.88881, 17.053284], [1.30916, 1.830632, 20.134346], [1.535301, 10.035157, 13.990665], [1.521354, 10.01096, 17.053284], [1.537931, 10.048358, 20.143288], [4.338084, 1.051116, 12.468655], [4.352297, 1.077577, 15.533819], [4.338422, 1.072363, 18.580589], [-1.476674, 10.815057, 12.466345], [-1.468363, 10.822192, 15.533819], [-1.472922, 10.823184, 18.578671], [-1.469928, 10.834534, 0.069969], [-0.003291, 4.842959, 11.01455], [-0.003673, 4.885204, 14.007258], [-0.00583, 4.872308, 17.053284], [0.013168, 4.92204, 20.071786], [2.892462, 7.018477, 14.008305], [2.889764, 7.027461, 17.053284], [2.904011, 7.088249, 20.086793]]}}, "run_times": ["r²SCAN relaxation of a strained layer in the DFT code, 2 runs (20 atoms): 29 to 43 s each on 16 vCPUs (AMD EPYC, Intel Xeon).", "r²SCAN bands and permittivity of a strained layer in the DFT code, 2 runs (20 atoms): 294 to 545 s each on 16 vCPUs (AMD EPYC, Intel Xeon).", "r²SCAN, HSE06, dielectric-dependent hybrid and spin–orbit levels of a strained layer in the DFT code, 2 runs (20 atoms): 62 to 74 s each on 16 vCPUs (AMD EPYC).", "r²SCAN relaxation of the superlattice (140 atoms): 236 s on 16 vCPUs (AMD EPYC)."]}